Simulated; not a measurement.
{"what": "Modifying a surface, as before an etch: added HF, on AlN(0001), with three F for every four top Al atoms", "coverage": "4 HF molecules in the cell, which is 4.0 per nm², or 1/3 for each (1×1) cell of the unreconstructed face", "series": "The coverage changes, through 1, 2, 4, 6 and 8 in the cell.", "method": "Plane-wave PAW DFT in our DFT code, with a smooth cutoff centred on 570 eV, a Γ-centred 2×2 mesh, a dipole correction, and Gaussian smearing of 0.02 eV, extrapolated to zero. Slabs and gases were relaxed in r²SCAN+rVV10. RPBE, rev-vdW-DF2 and HSE06 are single points on the r²SCAN+rVV10 structures and lattice, and of those only rev-vdW-DF2 has dispersion. The cell keeps the untreated lattice, so a modified layer can be strained. Energies have no zero-point, thermal or spin–orbit terms, and none is a barrier. Each slab's energy had a search for lower electronic states, spin-polarised ones included (a lighter one in HSE06). Each gas is the lowest of a few shapes, in each functional's own lowest spin, which needn't be the measured ground state.", "starting_surface": "Al₄₈F₉H₉N₄₈, over 100.1 Å². The slab was cut from the bulk crystal, with 4 bilayers, and H on three in four of the back's N atoms, which fills its bands. The lowest 2 bilayers and those H are held. The top's arrangement is the lowest in DFT of several that annealing with the learned potential PET-MAD-S proposed. The slab is undoped, so the field of the crystal's spontaneous polarisation isn't screened by carriers. Its lowest empty level lies at its back, which narrows its gap and can take an adsorbate's electron. In the pattern that was calculated for this cell, two F in three lean into uneven bridges.", "search": "Basin hopping with short anneals, on the learned potentials PET-MAD-XS and PET-MAD-S (1.6), which have no spin, tried 6,190 structures, with the added atoms on the surface, in its bonds and beneath it. From the lowest, 200 more were tried on another learned potential. The lowest structures on like materials and at a neighbouring coverage (after a further search) were also tried here, first on a learned potential. The structure shown was missed by this coverage's own search, and found by a further search from a neighbouring coverage's lowest. The surface's own atoms could move, but none was added or lost. A structure didn't count if a molecule had come off (but for a hydride that hydrogen bonds hold), if two like added atoms had bonded, if one lay among the held atoms, or if it stood over 6 Å above the starting top. DFT calculated 23 of them and relaxed 18, with PET-MAD-S choosing the optimiser's steps. The lowest in this cell needn't be the real surface's form, nor one that it can reach.", "known_errors": "This surface's values haven't been checked against measurements. On elemental metals, r²SCAN+rVV10 overbound 14 measured adatoms by a mean 12% of their bonds (0.41 eV), and RPBE erred by 5%. Against nine measured enthalpies of reactions among main-group gases, the bare electronic energies were off by a mean 2% (0.16 eV) in r²SCAN+rVV10, 8% in RPBE, 5% in rev-vdW-DF2 and 2% in HSE06. Against four of tungsten's fluorides, which also lack spin–orbit coupling, r²SCAN+rVV10 overbound by a mean 7% (0.9 eV). Removal energies haven't been checked against measurements, and aren't etch rates. They can jump by several eV between coverages, with how well the hole heals. Of about 1,600 whose remaining atoms another calculation also reached, a fifth were over 10% lower with the rest in its lowest known form. RPBE's removal energies can be far below the others'. In one test each on Si, TiN and HfO₂, relaxing the slabs in RPBE at its own volume raised them by 1, 5 and 19% (up to 0.65 eV), which closed under a fifth of that difference. A second search, twice as hard and from another seed, ended over 0.05 eV a cell above or below the first in 3 of 78 plain overlayers, and in 33 of 76 rebuilt layers. Those 33 differed by a median 3% of the mean reaction energy (0.04 eV), and four by over 10%. On the same structures and one k-point, VASP differed from our DFT code by a mean 0.7% in both 173 reaction energies (0.01 eV) and 100 removal energies (0.03 eV). Lower structures can still have been missed. A rebuilt layer's shift of levels depends on the structure that its search ended in, which all the methods share. In 76 such layers a second search moved it by a mean 22% (0.24 eV) in r²SCAN+rVV10, and by up to 2 eV, with a change of sign. It moved 78 plain overlayers' shifts by a mean 4%, and seven of those by 0.05 to 0.5 eV.", "lowest_structure_in_r²SCAN+rVV10": "Back bonds broken in the cell: 10 (5 of them to the starting surface's bridging OH, NHₓ or F). Added atoms that lie beneath a neighbour, other than H on N, O or a halogen: 2. Atoms other than H, N, O, S and halogens that lie over 1.2 Å from the starting places that they best match: 1 Al (up to 5.4 Å; 1 lifted by over 1.5 Å, and at most 2.3). Still whole: 0 of the 4 HF. Formed, and still on the surface: 1 NH₃ (1 bonded to an atom of the surface).", "reaction_energies_eV (negative is downhill)": [{"reaction": "HF(g) → HF(surface, split or whole)", "mean_from_the_starting_surface": {"r²SCAN+rVV10": -2.33, "RPBE": -1.69, "rev-vdW-DF2": -2.04, "HSE06": -2.05}, "methods_on_its_sign": "they agree", "mean_from_2_to_4_in_the_cell": {"r²SCAN+rVV10": -2.5, "RPBE": -1.96, "rev-vdW-DF2": -2.23, "HSE06": -2.27}}], "taking_off_an_atom": {"about": "The energy to take one atom of the surface into the gas, alone or with ligands from within 5 Å. PET-MAD-S ranked up to 12 unlike atoms that have enough within that reach, mostly with only their own and the nearest others, and DFT relaxed what the easiest of those left behind. That had no further search, so each value is an upper bound on its reaction's energy in this cell. A lone atom was taken from a modified site. Bonds and moves are net changes, since a like atom can drop into the hole. Only these products were tried.", "from_this_surface": [{"leaves_as": "AlF₃(g)", "its_unpaired_electrons_in_r²SCAN+rVV10": 0, "energy_eV": {"r²SCAN+rVV10": 3.92, "RPBE": 2.18, "rev-vdW-DF2": 3.29, "HSE06": 3.15}, "methods_on_the_sign": "they agree", "bonds_cut": {"Al–F": 4}, "its_ligands": "It had 3 of its 3 ligands already.", "atoms_tried": 11, "largest_move_of_the_rest_Å": 0.95, "with_the_rest_in_its_lowest_known_form": {"about": "Another calculation reached a lower structure of the remaining atoms, by taking AlF₃ off the surface with added HF (4 in the cell), in another structure of that surface. Getting there from this one may take several hops, which weren't calculated.", "energy_eV": {"r²SCAN+rVV10": 3.68, "RPBE": 2.03, "rev-vdW-DF2": 3.08, "HSE06": 2.92}}}, {"leaves_as": "NH₃(g)", "its_unpaired_electrons_in_r²SCAN+rVV10": 0, "energy_eV": {"r²SCAN+rVV10": 2.76, "RPBE": 1.87, "rev-vdW-DF2": 2.52, "HSE06": 2.47}, "methods_on_the_sign": "they agree", "bonds_cut": {"Al–N": 1}, "its_ligands": "It had 3 of its 3 ligands already.", "atoms_tried": 1, "largest_move_of_the_rest_Å": 0.36, "with_the_rest_in_its_lowest_known_form": {"about": "Another calculation reached a lower structure of the remaining atoms, by taking NH₃ off the surface with added HF (4 in the cell), in another structure of that surface. Getting there from this one may take several hops, which weren't calculated.", "energy_eV": {"r²SCAN+rVV10": 2.22, "RPBE": 1.23, "rev-vdW-DF2": 1.97, "HSE06": 1.8}}}]}, "the_modified_layer": {"about": "All in r²SCAN+rVV10, as means over each group. For the surface's own atoms, two numbers are the values before and after the modification. Bonds are judged by distance. A back bond joins two of the starting surface's atoms, other than H and terminal groups, and counts as broken once it's 25% longer or another atom has gone into it. ICOHP (more negative for a stronger covalent bond, and not a bond energy) and the bond order ICOBI come from our DFT code's own, still provisional projection, and compare only between bonds of the same elements. Bader's charges are left out where their basins are in doubt. Löwdin's depend on the projection, and show only trends. The starting surface already has atoms like the added ones, so which count as added, here and in the structure, goes only by matching their places, and differs from the net change. That also counts any contact that has only slipped across our limit for a bond, with hardly a move.", "added_atoms": [{"atoms": "2 F, bonded to 2 Al, with at least one of those over 0.6 Å above it", "height_over_those_Å": 0.41, "Bader_charge_e": -0.92, "Löwdin_charge_e": -0.44, "F–Al": {"length_Å": 1.795, "range_Å": [1.75, 1.88], "ICOHP_eV": -5.19, "ICOBI": 0.38}}, {"atoms": "1 F, bonded to 2 Al", "height_over_those_Å": 0.49, "Bader_charge_e": -0.9, "Löwdin_charge_e": -0.46, "F–Al": {"length_Å": 1.84, "range_Å": [1.76, 1.92], "ICOHP_eV": -4.95, "ICOBI": 0.37}}, {"atoms": "1 F, bonded to 1 Al", "height_over_those_Å": 1.62, "Bader_charge_e": -0.86, "Löwdin_charge_e": -0.52, "F–Al": {"length_Å": 1.62, "ICOHP_eV": -8.03, "ICOBI": 0.7}}, {"atoms": "4 H, bonded to 1 N", "height_over_those_Å": 0.36, "Bader_charge_e": 0.45, "Löwdin_charge_e": 0.36, "H–N": {"length_Å": 1.025, "ICOHP_eV": -8.8, "ICOBI": 0.83}}], "net_change_in_the_count_of_F_atoms, by_their_bonds_to_atoms_other_than_H": {"F with 1": 4}, "lowest_and_highest_added_atom_over_the_starting_top_Å": [-2.69, 2.24], "mean_distance_to_the_nearest_like_added_atom_Å": {"H": 2.36, "F": 3.0}, "the_surface's_atoms": [{"atoms": "4 Al, bonded to 1 F of the added atoms", "rise_Å": 0.02, "Bader_charge_e": [2.52, 2.54], "change_of_Löwdin_charge_e": 0.04, "back_bonds_an_atom": {"before": 4.0, "kept": 2.8, "broken": 1.2}, "kept_back_bonds": {"to": "N", "length_Å": [1.905, 1.873], "ICOHP_eV": [-5.54, -5.85], "ICOBI": [0.606, 0.631]}}, {"atoms": "1 lifted Al, bonded to 3 F of the added atoms", "rise_Å": 2.3, "Bader_charge_e": [2.52, 2.64], "change_of_Löwdin_charge_e": 0.36, "back_bonds_an_atom": {"before": 5.0, "kept": 1.0, "broken": 4.0}, "kept_back_bonds": {"to": "F", "length_Å": [2.103, 1.864], "ICOHP_eV": [-2.87, -4.62], "ICOBI": [0.249, 0.352]}}, {"atoms": "1 N, bonded to 1 H of the added atoms", "rise_Å": -0.13, "Bader_charge_e": [-2.46, -2.08], "change_of_Löwdin_charge_e": 0.04, "back_bonds_an_atom": {"before": 4.0, "kept": 3.0, "broken": 1.0}, "kept_back_bonds": {"to": "Al", "length_Å": [1.928, 1.893], "ICOHP_eV": [-5.55, -5.56], "ICOBI": [0.621, 0.585]}}, {"atoms": "1 lifted N, bonded to 3 H of the added atoms", "rise_Å": 2.56, "Bader_charge_e": [-2.46, -1.34], "change_of_Löwdin_charge_e": 0.33, "back_bonds_an_atom": {"before": 4.0, "kept": 1.0, "broken": 3.0}, "kept_back_bonds": {"to": "Al", "length_Å": [1.91, 1.955], "ICOHP_eV": [-5.81, -5.0], "ICOBI": [0.653, 0.532]}}], "broken_back_bonds_in_the_cell": 10}, "levels_eV": {"about": "The edges are the highest filled and lowest empty levels on the mesh, from the vacuum over the top face. The whole slab's are often states of its untreated back, so the upper half's take only levels with a third or more of their weight above about the starting slab's middle, and can jump by 1 eV or more as a level crosses that share. They are a thin slab's, which may be surface states, and aren't the bulk's ionisation energy or electron affinity.", "edges": {"r²SCAN+rVV10": {"before": {"whole_slab": [-8.36, -4.85], "upper_half": [-8.36, -3.7]}, "after": {"whole_slab": [-7.77, -5.4], "upper_half": [-7.77, -3.57]}}, "HSE06": {"before": {"whole_slab": [-9.02, -5.02], "upper_half": [-9.02, -3.43]}, "after": {"whole_slab": [-8.44, -5.59], "upper_half": [-8.44, "none near the gap"]}}}, "rise_of_the_vacuum_level_over_the_held_atoms'_potential": {"r²SCAN+rVV10": 0.55, "RPBE": 0.5, "rev-vdW-DF2": 0.47, "HSE06": 0.57}}, "other_structures": {"others_that_r²SCAN+rVV10_relaxed_to_within_0.01_to_0.2_eV_a_cell": 2, "some_with_other_sites_or_bonds (which needn't be the next lowest)": [{"r²SCAN+rVV10_energy_above_this_one_eV_a_cell": -0.01, "added_atoms": "4 H bonded to 1 N; 3 F bonded to 1 Al; 1 F bonded to 2 Al, with at least one of those over 0.6 Å above it. Broken bonds of the surface's own: 12. New ones: 3."}, {"r²SCAN+rVV10_energy_above_this_one_eV_a_cell": 0.2, "added_atoms": "4 H bonded to 1 N; 2 F bonded to 2 Al, with at least one of those over 0.6 Å above it; 1 F bonded to 1 Al; 1 F bonded to 2 Al. Broken bonds of the surface's own: 11. New ones: 1."}, {"r²SCAN+rVV10_energy_above_this_one_eV_a_cell": 0.26, "added_atoms": "4 H bonded to 1 N; 2 F bonded to 1 Al; 1 F bonded to 2 Al; 1 F bonded to 2 Al, with at least one of those over 0.6 Å above it. Broken bonds of the surface's own: 9."}]}, "structure": {"about": "Relaxed in r²SCAN+rVV10, in Cartesian Å, and without its 57 deepest atoms.", "cell": [[10.752, 0.0, 0.0], [-5.376, 9.311, 0.0], [0.0, 0.0, 30.0]], "added": ["F 0.76 7.49 15.05", "H 9.24 1.57 13.69", "H 0.11 1.64 13.45", "H 10.08 0.19 13.31", "F -0.22 5.83 12.94", "F 2.02 6.50 12.67", "H 6.67 3.84 10.80", "F 8.96 2.80 10.11"], "others": ["Al 0.71 7.43 13.43", "N 10.00 1.20 13.12", "F 1.61 8.94 12.79", "F -3.31 6.07 12.77", "F 1.57 3.13 12.77", "F 4.42 1.55 12.75", "F 4.47 7.80 12.74", "F 4.43 4.75 12.74", "F 1.69 0.03 12.73", "F -0.74 8.10 12.66", "F -1.13 3.48 12.15", "Al -0.67 4.99 11.46", "Al -0.89 1.59 11.21", "Al -3.55 6.22 11.14", "Al 1.80 3.11 11.11", "Al 4.47 4.65 11.09", "Al 4.50 1.58 11.09", "Al 1.77 0.02 11.07", "Al 4.51 7.77 11.07", "Al 7.13 0.03 11.03", "Al 1.90 6.23 10.92", "Al -0.92 7.86 10.91", "N 8.96 0.05 10.52", "N -1.74 6.20 10.51", "N 0.92 4.70 10.50", "N 0.84 1.59 10.48", "N -4.46 7.75 10.46", "N 3.57 3.13 10.46", "N 6.26 4.72 10.45", "N 0.90 7.73 10.44", "N 6.20 1.45 10.44", "N 3.52 0.04 10.42", "N 3.65 6.23 10.40", "Al 6.26 1.55 8.64", "Al -1.79 6.19 8.60", "Al 0.89 4.65 8.60", "Al 8.96 0.01 8.60", "Al 0.89 1.56 8.59", "Al -4.47 7.76 8.58", "Al 3.58 3.11 8.58", "Al 6.28 4.65 8.57", "Al 0.90 7.77 8.55", "Al 3.57 0.03 8.55", "Al 3.61 6.21 8.54", "Al 8.94 3.07 8.38", "N -0.90 7.76 7.97", "N -0.90 4.64 7.97", "N 1.78 3.11 7.96", "N 1.79 6.20 7.96", "N -3.57 6.20 7.96", "N 4.49 7.77 7.96", "N 1.78 0.01 7.95", "N 1.80 9.31 7.95", "N 4.49 4.65 7.94", "N 7.15 3.10 7.94", "N 4.47 1.57 7.94", "N 9.87 1.53 7.93"]}, "beyond_DFT": {"method": "The RPA is exact exchange and the random-phase approximation's correlation on PBEsol's orbitals, in our DFT code, as single points without spin on the r²SCAN+rVV10 structures, and rSE adds renormalised single excitations. The slabs have one shifted k-point, or 2×2 where that needed a large correction, and 10 Å or more of vacuum, and the response a cutoff of 200 eV, with our DFT code's own corrections for the mesh and that cutoff. A 2×2 mesh moved three such energies by at most 2%, and six with large corrections by 1 to 22% (about 0.02 eV at most). 400 eV moved three on Si(100) by about 1%. These values haven't been checked against measurements.", "k_mesh": "1×1", "reaction": "HF(g) → HF(surface, split or whole)", "mean_from_the_starting_surface_eV": {"RPA": -2.18, "RPA+rSE": -2.24}}, "run_times": ["r²SCAN+rVV10 relaxation of the starting surface in our DFT code, with other functionals' single points (114 atoms): 636 s on 16 vCPUs (Intel Xeon).", "r²SCAN+rVV10 relaxations of a gas in our DFT code, with other functionals' single points, 3 runs (2 to 4 atoms): 56 to 1,851 s each on 8 vCPUs (AMD EPYC).", "r²SCAN+rVV10 relaxations with the treatment undone, in our DFT code (114 atoms): 113 s on 16 vCPUs (Intel Xeon 6975P-C).", "HSE06 single points in our DFT code, from r²SCAN+rVV10's states, 2 runs (114 to 122 atoms): 40 to 76 s each on one H100.", "basin hopping on the learned potentials PET-MAD-XS and PET-MAD-S (1.6), 5 runs (122 atoms): 1,819 to 3,269 s each on 16 vCPUs (AMD EPYC, Intel Xeon).", "random changes to structures, with no calculation: 10 s on 4 vCPUs (AMD EPYC).", "relaxations with a learned potential, and not DFT, 5 runs (122 atoms): 2 to 25 s each on one shared H100.", "r²SCAN+rVV10 relaxations of a coverage's candidates in our DFT code, with other functionals' single points, 3 runs (122 atoms): 461 to 1,246 s each on 16 vCPUs (AMD EPYC, AMD EPYC 9755, Intel Xeon 6975P-C).", "r²SCAN+rVV10 relaxations of the surfaces that products leave behind, in our DFT code, with other functionals' single points (118 atoms): 751 s on 16 vCPUs (AMD EPYC).", "the RPA on PBEsol's orbitals, in our DFT code, 2 runs (114 to 122 atoms): 42 to 43 s each on one H100.", "the RPA on PBEsol's orbitals, in our DFT code (2 atoms): 10 s on one H200."]}